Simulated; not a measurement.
{"formula": "Tl2CdBr4", "space_group": "Pbam", "property": "orbital make-up of the electronic states", "method": {"name": "r²SCAN+rVV10, with Löwdin's projections of the states", "program": "our DFT code", "known_error": "In our tests on 61 crystals, our DFT code and VASP agreed within 0.05 eV on a centre and 1 point on a share nine times in ten, but another choice of orbitals often changes a share by 10 to 60% of itself, and typically moves a centre by 0.1 eV, or by 0.3 for an early metal's d and 0.7 for a metal's p."}, "notes": ["Our DFT code projects the states on free atoms' orbitals, made orthogonal by Löwdin's method, and our own script averages over energy, so counts and shares are approximate.", "A shell's centre is the mean energy of the middle 80% of its filled states, over all its element's atoms, and its marks are the means around their 10% and 90% points. Its count includes its share of the bonds, so a formally empty shell has one too.", "In our tests against measurement (in arXiv:1505.05245 and arXiv:2007.11150), r²SCAN put the d states of Zn and Cd 1.6 to 3.2 eV too high.", "Energies are from the valence-band top, and states are counted down to −17 eV. A shell may have gaps between its marks, so its centre is a mean and needn't be a level. Weight in a distant band can pull a mark far out, and the centre too.", "The shares of the highest filled and the lowest empty state are means over any states that are degenerate with them. Those within 0.3 eV can differ, since a flatter band nearby can outweigh that state.", "The rest of the states lies in shells that aren't named, such as most elements' outer s, or in no orbital, as between the atoms. Most metals' empty p shells aren't projected on, so their neighbours' counts and shares take in part of that weight.", "These states are calculated without spin–orbit coupling, which would split Br 4p and Tl 6p.", "The remaining notes are on the crystal's structure and ground state.", "Without spin–orbit coupling, the gap in r²SCAN+rVV10 of a halide of Tl or Pb is typically about 10% too narrow.", "With spin–orbit coupling a gap in r²SCAN+rVV10 is usually too narrow, so it needn't be nearer the real one than the gap without."], "structure": {"cell": {"a": 8.584, "b": 12.452, "c": 4.214}, "sites": [["Tl", "4g", 0.0811, 0.3291, 0], ["Cd", "2b", 0, 0, 0.5], ["Br", "4g", 0.199, 0.0672, 0], ["Br", "4h", 0.135, 0.8031, 0.5]], "relaxed_in": "r²SCAN+rVV10", "starting_structure": "a calculated one, made by putting other elements into a structure from the Materials Project or the Crystallography Open Database and relaxing it with the learned potential PET-OMat"}, "values": {"filled_shells": {"Tl 6s": {"electrons_per_atom": 1.9, "centre_eV": -3.51, "lower_mark_eV": -4.8, "upper_mark_eV": -0.4}, "Tl 6p": {"electrons_per_atom": 0.8, "centre_eV": null, "lower_mark_eV": null, "upper_mark_eV": -1.1}, "Cd 4d": {"electrons_per_atom": 10.0, "centre_eV": -7.45, "lower_mark_eV": -7.6, "upper_mark_eV": -7.4}, "Br 4p": {"electrons_per_atom": 5.5, "centre_eV": -1.74, "lower_mark_eV": -3.7, "upper_mark_eV": -0.6}}, "shares_within_0.3_eV_of_the_valence_band_top_percent": {"Br 4p": 68, "Tl 6s": 28, "Tl 6p": 2, "the rest": 1}, "shares_within_0.3_eV_of_the_conduction_band_bottom_percent": {"Tl 6p": 70, "Br 4p": 10, "Tl 6s": 1, "the rest": 19}, "shares_of_the_highest_filled_state_percent": {"Br 4p": 64, "Tl 6s": 30, "Tl 6p": 4, "Cd 4d": 1, "the rest": 1}, "shares_of_the_lowest_empty_state_percent": {"Tl 6p": 78, "Br 4p": 10, "the rest": 11}}, "ground_state": {"method": "r²SCAN+rVV10", "program": "our DFT code", "energy_above_hull_meV_per_atom": 25, "magnetic_order": "none"}, "notes_on_the_results": {"notes": ["Part of Tl 6p lies far down, among the s bands, which pull its lower mark down to −14.2 eV, and can pull its centre too, which comes out at −4.28 eV, so neither is given as a value."]}, "run_times": {"this_property": ["Our DFT code, r²SCAN+rVV10 single point with density of states (14 atoms, 54 k-points, 455-point k-mesh for the density of states): 48 s on 16 vCPUs (Intel Xeon)."]}}